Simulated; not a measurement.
{"formula": "BiNbO4", "space_group": "P-1", "property": "vacancy", "of": {"defect": "O vacancy", "site": ["O", "2i", 0.4943, 0.104, 0.3219], "charge": 0}, "method": {"name": "r²SCAN supercell, relaxed in a fixed cell", "program": "dft", "known_error": "In 25 pure metals the vacancy's energy was 0.3 eV from the measured one on average and up to 1.1 eV off, and O's in twelve oxides 0.8 eV and up to 1.9; no alloy or metallic compound was checked, and of magnetic compounds only two oxides, whose O vacancies were 0.3 and 0.9 eV too high."}, "notes": ["It is in a supercell of 96 atoms that repeats every 11.1 Å.", "In the compound the chemical potential of O is at most its element's, and wherever it is lower, the vacancy costs less by as much.", "Only the neutral defect was calculated, though in a crystal with a gap a charged one may cost less.", "An element's sites are numbered in the order in which the structure lists them.", "The values leave out spin–orbit coupling.", "The remaining notes are on the crystal's structure and ground state.", "A real form can lie above another if it is made at high pressure or temperature. DFT can also misrank two forms, as r²SCAN puts rutile above anatase, and hcp Co above bcc.", "With spin–orbit coupling a gap in r²SCAN is usually too narrow, so it needn't be nearer the real one than the gap without."], "caution": "The crystal's structure or ground state is in some doubt; see the notes after the results.", "values": {"formation_energy_with_its_atom_put_in_its_element_eV": 4.09, "the_same_with_no_atom_moved_eV": 4.53, "element_as": "O₂ molecules", "change_of_net_moment_muB": 0.0}, "structure": {"cell": {"a": 5.543, "b": 7.651, "c": 7.973, "alpha": 77.79, "beta": 89.74, "gamma": 92.86}, "sites": [["Bi", "2i", 0.2169, 0.1667, 0.1264], ["Bi", "2i", 0.2651, 0.1219, 0.6282], ["Nb", "2i", 0.255, 0.6747, 0.1779], ["Nb", "2i", 0.2768, 0.6554, 0.6783], ["O", "2i", 0.0386, 0.8442, 0.6472], ["O", "2i", 0.0626, 0.4534, 0.7177], ["O", "2i", 0.0586, 0.894, 0.1765], ["O", "2i", 0.2011, 0.6704, 0.9515], ["O", "2i", 0.3434, 0.6808, 0.4472], ["O", "2i", 0.4209, 0.448, 0.2286], ["O", "2i", 0.4599, 0.1701, 0.8612], ["O", "2i", 0.4943, 0.104, 0.3219]], "relaxed_in": "r²SCAN", "starting_structure": "a measured one from the Crystallography Open Database"}, "ground_state": {"method": "r²SCAN", "program": "dft", "energy_above_hull_meV_per_atom": 8, "magnetic_order": "none"}, "notes_on_the_results": {"notes": ["Of the sites that DFT relaxed, the cheapest is O8.", "Relaxing moves the nearest atoms: 1 Nb by 0.16 Å outwards; 2 Bi by 0.30 Å inwards on average. The only distance that shortens by 0.4 Å or more, to under 3.6 Å, is Bi–Bi, from 3.98 to 3.40 Å.", "The crystal's gap in r²SCAN is 3.05 eV, and the vacancy leaves 2.0 electrons in it, about 1.1 eV above the valence band.", "A learned potential (PET-OMat) gave DFT its first guesses. It also pushed the atoms around this vacancy to look for other minima, and the lowest that it reached in that way led DFT to the same energy as another starting structure. From the undistorted crystal, DFT reached the same energy. Also relaxed: O3, 0.18 eV higher (its largest move is Bi's 0.33 Å, its shortest new contact is Bi–O at 2.75 Å and its highest filled level lies about 1.3 eV above the valence band); O7, 0.30 eV higher (its largest move is Bi's 0.54 Å, its shortest new contact is Bi–Nb at 3.12 Å and its highest filled level lies about 1.5 eV above the valence band); O1, 0.45 eV higher (its largest move is Bi's 0.27 Å and its highest filled level lies about 1.3 eV above the valence band); O5 from the undistorted crystal, 1.15 eV higher; O4 from the undistorted crystal, 1.43 eV higher; O6 from the undistorted crystal, 1.44 eV higher; O2 from the undistorted crystal, 1.71 eV higher; O4 from its first guess, 1.87 eV higher; O5 from its first guess, 1.90 eV higher; O2 from its first guess, 1.98 eV higher.", "The remaining notes are on the crystal's structure and ground state.", "The crystal lies 8 meV per atom above another structure of this formula, a measured one (COD 1532718) in space group Pnna.", "Without spin–orbit coupling, a wide gap in r²SCAN of an oxide of Bi is typically within about 10% of the measured edge of absorption."]}, "run_times": {"this_property": ["The learned potential PET-OMat, relaxations of a supercell with a vacancy (95 atoms, 8 defect positions): 4.4 min on 16 vCPUs (AMD EPYC).", "r²SCAN relaxation in a fixed cell, 19 runs (4 k-points): from 48 s (95 atoms, 10 steps) to 9.8 min (95 atoms, spin-polarised, 11 steps) on 16 vCPUs (AMD EPYC), summing to 31 min.", "r²SCAN single point, 47 runs: from 10 s (24 atoms, 48 k-points) to 83 s (95 atoms, 4 k-points, spin-polarised) on 16 vCPUs (AMD EPYC), summing to 36 min.", "r²SCAN single point (24 atoms, 16 k-points): 13 s on 4 vCPUs (AMD EPYC).", "Together these used 19 vCPU-hours.", "Its runs, timed or not, include those on the perfect crystal, but not any shared ones behind its element's energy."]}}